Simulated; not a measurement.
{"formula": "Li5SbS4", "space_group": "Immm", "property": "effective masses", "method": {"name": "r²SCAN without spin–orbit coupling or phonons, as the bare bands' conductivity masses, averaged over each edge's carriers at 300 K", "program": "The DFT code and BoltzTraP2 26.3.1", "known_error": "In our tests against HSE06 with spin–orbit coupling, r²SCAN's mean masses were 8% off for the electrons of 12 semiconductors and 13% off for the holes of nine, which were mostly too light."}, "notes": ["A carrier's mass is the harmonic mean over directions.", "The distance to the next band is the least at one k-point, among the states within 0.1 eV of the edge.", "Spin–orbit coupling on its heavy atoms can change the masses markedly.", "Values are capped at 50 mₑ. A heavier mass is only rough, and the interpolation's noise can make it far too light.", "Coordinates of k are in the reciprocal axes of the conventional cell.", "The remaining notes are on the crystal's structure and ground state.", "The gap in r²SCAN is typically 20 to 30% too narrow, by our tests."], "values": {"electron_mass_mₑ": 0.51, "electron_masses_by_direction_mₑ": {"along a": 0.23, "along b": 0.99, "along c": 1.8}, "electron_density_of_states_mass_mₑ": 1.1, "effective_density_of_conduction_states_at_300_K_per_cm3": 2.9e+19, "conduction_bottom_at": "zone-boundary point k = (0, 0.5, 0.5)", "distance_to_the_next_conduction_band_eV": 0.26, "hole_mass_mₑ": 0.53, "hole_masses_by_direction_mₑ": {"along a": 0.31, "along b": 0.41, "along c": "over 50"}, "hole_density_of_states_mass_mₑ": 2.6, "effective_density_of_valence_states_at_300_K_per_cm3": 1e+20, "valence_top_at": "near k = (0.16, 0.5, 0.36)", "distance_to_the_next_valence_band_eV": 1.63}, "structure": {"cell": {"a": 3.896, "b": 7.14, "c": 13.35}, "sites": [["Li", "2a", 0, 0, 0], ["Li", "8l", 0, 0.2095, 0.3216], ["Sb", "2d", 0.5, 0, 0.5], ["S", "4h", 0, 0.2686, 0.5], ["S", "4j", 0.5, 0, 0.2886]], "relaxed_in": "r²SCAN", "starting_structure": "a calculated one from the Alexandria database"}, "ground_state": {"method": "r²SCAN", "program": "dft", "energy_above_hull_meV_per_atom": 78, "magnetic_order": "none"}, "notes_on_the_results": {"notes": ["Holes, whose edge lies at a point near k = (0.16, 0.5, 0.36): 0.31 mₑ along a, 0.41 along b and 320 along c, with a harmonic mean of 0.53. Their density-of-states mass, with all bands and valleys, is 2.57 mₑ. At the edge's own wavevector, the next band lies 1.84 eV lower. Among the states within 0.1 eV of the edge, that vertical distance falls to about 1.63 eV.", "The remaining notes are on the crystal's structure and ground state.", "Another structure of this formula, one from the Materials Project in space group Cmc2_1, lies 21 meV per atom below the crystal."]}, "run_times": {"this_property": ["r²SCAN single point with band energies, 2 runs (10 atoms, 48 k-points): 5 s (bands at 1 k-point) and 14 s (bands at 60 k-points) on 4 vCPUs (Intel Xeon).", "r²SCAN single point with band energies, 5 runs (10 atoms, 48 k-points): from 6 s (bands at 262 k-points) to 15 s (bands at 320 k-points) on 16 vCPUs (Intel Xeon), summing to 45 s.", "BoltzTraP2, band interpolation and Boltzmann transport (10 atoms, 3 bands, 741 irreducible k-points): 20 s on 4 vCPUs (AMD EPYC).", "Together these used 15 vCPU-minutes."]}}